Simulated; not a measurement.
{"formula": "Y2AuZn", "space_group": "P4/mmm", "property": "relaxed structure and formation energy", "method": {"name": "r²SCAN", "program": "our DFT code", "known_error": "On alloys and other crystals with few anions or none in our tests, it missed measured formation enthalpies by 0.05 eV per atom and volumes by 1.5% on average. Its competing phases and elements may have used any of our builds. Put on one zero, their energies agreed within 0.13 meV per atom in nine of ten, but about one magnetic run in fifty ended in another state."}, "notes": ["A learned potential took the relaxation's first steps, and DFT finished it. No distortion of lower symmetry was looked for, except any that an order of spins or orbitals brings, so the crystal may be unstable against one.", "The values with spin–orbit coupling rest on a further run, with no atom moved. All the others leave it out. In our tests on six compounds, our DFT code and VASP differed by 0.01 eV per atom on average in the coupling's effect on the formation energy.", "The hull is built from a list of measured and predicted phases of these elements, in the same method. Most of those were relaxed by a learned potential and then loosely by DFT, which in a few left the potential's cell as it was.", "In our tests the cohesive energies of 22 transition metals missed by 0.4 eV per atom on average, and a compound carries its elements' errors in proportion.", "The states at the Fermi level are averaged over about 0.1 eV.", "The formation energy is relative to hcp Y (ferromagnetic in r²SCAN, unlike the real metal; the moments lower that metal by about 40 meV per Y atom), fcc Au and hcp Zn."], "values": {"formation_energy_eV_per_atom": -0.658, "energy_above_hull_meV_per_atom": 17, "cohesive_energy_eV_per_atom": 3.94, "band_gap_eV": 0.0, "states_at_fermi_level_per_eV_per_atom": 0.53, "unenhanced_sommerfeld_coefficient_mJ_per_K2_per_mol_of_atoms": 1.24, "density_g_per_cm3": 8.01, "volume_Å3_per_atom": 22.8, "magnetic_order": "none", "formation_energy_with_spin_orbit_eV_per_atom": -0.675, "band_gap_with_spin_orbit_eV": 0.0, "states_at_fermi_level_with_spin_orbit_per_eV_per_atom": 0.5, "dimensions_of_bonding": 3, "is_polar": false, "nearest_neighbours_Å": {"Y–Au": 3.09, "Y–Zn": 3.09}, "neighbours": {"Y": "4 Au at 3.09 Å, 4 Zn at 3.09 Å and 6 Y (4 at 3.56 and 2 at 3.59 Å)", "Au": "8 Y at 3.09 Å, 4 Zn at 3.56 Å and 2 Au at 3.59 Å", "Zn": "8 Y at 3.09 Å [cube]"}, "shortest_distances_of_other_pairs_Å": {"Zn–Zn": 3.59}, "lowest_mixture_of_other_formulas": [{"formula": "Y2Au", "space_group": "Pnma", "share_of_atoms": 0.375, "formation_energy_eV_per_atom": -0.709, "structure_is_from": "the Materials Project"}, {"formula": "YZn2", "space_group": "Imma", "share_of_atoms": 0.375, "formation_energy_eV_per_atom": -0.453, "structure_is_by_analogy": true}, {"formula": "YAu", "space_group": "Cmcm", "share_of_atoms": 0.25, "formation_energy_eV_per_atom": -0.957, "structure_is_from": "the Materials Project"}], "energy_above_that_mixture_meV_per_atom": 17}, "structure": {"cell": {"a": 5.038, "c": 3.594}, "sites": [["Y", "2e", 0, 0.5, 0.5], ["Au", "1a", 0, 0, 0], ["Zn", "1c", 0.5, 0.5, 0]], "relaxed_in": "r²SCAN", "before_relaxation": {"source": "a calculated one from the Alexandria database", "space_group": "P4/mmm", "cell": {"a": 5.057, "c": 3.633}, "sites": [["Y", "2e", 0, 0.5, 0.5], ["Au", "1a", 0, 0, 0], ["Zn", "1c", 0.5, 0.5, 0]]}}, "notes_on_the_results": {"notes": ["Another structure of this formula, one from the Materials Project in space group Fm-3m, lies 14 meV per atom above the crystal.", "No lower state came from starting with parallel spins."]}, "run_times": {"relaxation_and_ground_state": ["The learned potential PET-MAD, first guess at the structure, which DFT may not use (4 atoms): 17 s on 4 vCPUs (AMD EPYC).", "Our DFT code, r²SCAN single point, 4 runs (4 atoms): from 6 s (175 k-points, spin-polarised) to 8 s (350 k-points, spin-polarised, light settings) on 4 vCPUs (AMD EPYC), summing to 27 s.", "Our DFT code, r²SCAN relaxation (4 atoms, 432 k-points, 4 steps): 9 s on 4 vCPUs (AMD EPYC).", "Our DFT code, r²SCAN relaxation (4 atoms, 2,420 k-points, 4 steps): 8 s on 16 vCPUs (AMD EPYC).", "Our DFT code, r²SCAN single point with band energies (4 atoms, 448 k-points, bands at 228 k-points): 9 s on 4 vCPUs (AMD EPYC).", "Our DFT code, r²SCAN single point with density of states (4 atoms, 1,728 k-points): 14 s on 4 vCPUs (AMD EPYC).", "Our DFT code, r²SCAN+SOC single point with density of states (4 atoms, 1,728 k-points): 18 s on 16 vCPUs (AMD EPYC).", "Together these used 12 vCPU-minutes."]}}